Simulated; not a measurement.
{"formula": "AgZn2AlTe4", "space_group": "I-42m", "property": "point defect", "of": {"defect": "interstitial H"}, "method": {"name": "r²SCAN+rVV10 supercell at one k-point, searched from several starting structures in PBEsol, corrected for its size, and set against HSE06's band edges", "program": "VASP 6.6.1, with our DFT code for the band edges and the permittivity, and pydefect 0.10.1 for the correction", "known_error": "Hydrogen's levels were 0.07 eV from measured ones on average in eight semiconductors; formation energies were 0.5 eV off for Schottky and Frenkel pairs, nearly all in halides, and a like calculation of neutral oxygen vacancies was 0.8 eV off."}, "notes": ["Charges from +1 to −1 were calculated, in a supercell of 48 atoms whose images lie 11.5 Å apart. There, at one mean-value k-point, away from Γ, VASP relaxed ten defect structures with PBEsol, and then, with r²SCAN+rVV10, the best at each charge that the defect held. A relaxation stops, often at its first step in the second functional, once it is predicted to gain under 4 meV more in the first or 8 meV in the second, and that gain is counted. One that runs out of steps may have up to 50 meV left. The size correction (after Kumagai and Oba) uses a static permittivity of 10.0 to 10.1 by axis.", "H₂ is taken as no richer than at 1000 K and 1 bar, and all else is at 0 K.", "Only its likeliest places were calculated, so a lower one may have been missed. Only the nearest neighbours are listed, so longer bonds may be left out.", "The remaining notes are on the crystal's structure and ground state.", "r²SCAN+rVV10 puts Cu's and Ag's filled d levels too high, so such a compound's gap is typically 0.6 to 1.1 eV too narrow, and can close.", "With spin–orbit coupling a gap in r²SCAN+rVV10 is usually too narrow, so it needn't be nearer the real one than the gap without."], "values": {"host_band_gap_eV": 2.08, "stable_charges": [1, -1], "transition_levels": [{"charges": "+1/-1", "above_valence_band_eV": 0.9, "below_conduction_band_eV": 1.18}], "formation_energy_with_fermi_level_at_valence_band_top_eV": {"+1": 1.1, "-1": 2.9}, "formation_energy_with_fermi_level_in_mid_gap_eV": 1.86, "growth_for_these_energies": {"favours_the_defect": "most", "chemical_potentials_from_elements_at_0_K_eV": {"H": -0.71}, "in_equilibrium_with": ["H₂ gas at 1000 K and 1 bar"]}}, "structure": {"cell": {"a": 6.202, "c": 12.129}, "sites": [["Ag", "2a", 0, 0, 0], ["Zn", "4d", 0, 0.5, 0.25], ["Al", "2b", 0, 0, 0.5], ["Te", "8i", 0.2406, 0.2406, 0.3719]], "relaxed_in": "r²SCAN+rVV10", "starting_structure": "a calculated one, made by putting other elements into a structure from the Materials Project or the Crystallography Open Database and relaxing it with the learned potential PET-OMat"}, "ground_state": {"method": "r²SCAN+rVV10", "program": "our DFT code", "energy_above_hull_meV_per_atom": 5, "magnetic_order": "none"}, "notes_on_the_results": {"notes": ["Aligned by the mean electrostatic potential, HSE06's valence-band top lies 0.29 eV below r²SCAN+rVV10's, and its conduction-band bottom 0.18 eV above r²SCAN+rVV10's, whose gap is 1.61 eV with the supercell's settings. These values leave out spin–orbit coupling, which narrows the ground state's gap by 0.22 eV. Unless it is said below, a deep level stays put while those edges move, so its depth changes by that edge's shift.", "The level (+1/−1) takes more than one electron at once (negative U), and there the charge 0 lies 0.43 eV higher with its hole self-trapped (and its self-interaction taken out).", "At a charge of +1, it has 1 Te at 1.74 Å and 1 Ag at 1.90 Å. At a charge of −1, it has 1 Al at 1.62 Å, and one Al atom has moved 0.9 Å towards it.", "The following capture's numbers are only for information, and aren't settled, since one of its two states is never stable. At a charge of 0 the defect can capture an electron from the conduction-band bottom, which frees 1.61 eV. The atoms then move, by 4.9 amu^½ Å in mass-weighted distance, and give 0.61 eV to phonons, so the emission peaks at 1.00 eV. Of that relaxation, 0.08 eV is the correction for the cell's size, mostly for the ions' polarisation beyond it. The motion and its forces are only those within the cell. By the forces that set off that motion, the phonons' mean energy is 53 meV, and so the Huang–Rhys factor is 11. That makes the band 0.42 eV wide at half its height in the cold, and 0.48 eV at 300 K. The two states' parabolas cross 0.41 eV up, which is the classical barrier to capture without light. Any error in HSE06's gap passes into these energies. This capture is at the level (0/−1), 0.47 eV above the valence-band top and 1.61 eV below the conduction-band bottom. That isn't among the levels above, since the state at a charge of 0 misses being stable by 0.43 eV where it comes nearest. In that state the hole traps itself. 26% of its orbital is on one H, with 34% in all on three Te and 6% on one Ag nearby. The H's bond to Al, of 1.62 Å, lengthens by 0.11 Å.", "With the Fermi level at the valence-band top, the formation energy is 2.43 eV at a charge of 0. By these runs that charge is never stable."]}, "run_times": {"this_property": ["Our DFT code, r²SCAN single point, 2 runs (8 atoms): 8 s (36 k-points) and 14 s (200 k-points) on 4 vCPUs (Intel Xeon 6975P-C).", "Our DFT code, r²SCAN single point with band energies, 3 runs (8 atoms): from 8 s (36 k-points, bands at 13 k-points) to 22 s (36 k-points, bands at 49 k-points) on 4 vCPUs, summing to 38 s.", "Our DFT code, HSE06 single point with band energies (8 atoms, 75 k-points, bands at 2 k-points): 61 s on 16 vCPUs (Intel Xeon).", "Our DFT code, r²SCAN DFPT Γ-point phonons, permittivity and Born charges with their ground state (8 atoms, 75 k-points, 7×7×7 k-mesh for the density and further k-points of its own for the field's response): 3.4 min on 4 vCPUs (Intel Xeon 6975P-C).", "pydefect, finite-size charge corrections, 14 runs: 2 to 5 s each on 4 vCPUs, summing to 38 s.", "Its runs, timed or not, include those on the perfect crystal, and any on an element, but not those behind its hull of competing phases."]}}